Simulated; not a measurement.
{"formula": "SrMgSn", "space_group": "Pnma", "property": "Seebeck coefficient against doping and temperature", "of": {"carriers": "holes"}, "method": {"name": "Boltzmann equation at a constant relaxation time, on r²SCAN's bands with spin–orbit coupling", "program": "The DFT code and BoltzTraP2 26.3.1", "known_error": "In our tests on six undoped semimetals at 300 K, it had the wrong sign in four, and missed the measured coefficients by 9 to 177 μV/K. In later tests with the DFT code on ScAs and WSi₂, whose bands overlap by over 1 eV, it had the right signs, and missed their small coefficients by up to 7 μV/K. In our tests on 18 doped crystals with gaps under 1 eV in r²SCAN, it missed 76 measured coefficients by 24 μV/K in the median, and nine in ten by under 100. Our checks add no k-points between the lines that a note describes, so a value can occasionally be off by several times what they show, above all where many bands cross near an edge, as in a supercell."}, "notes": ["Each mass is that of one parabolic band with as many holes and the same conductivity or Seebeck coefficient. Those are of the holes alone, and count the undoped crystal's own among them.", "The values without an axis are for grains of all orientations side by side.", "While one sign of carrier conducts, the coefficient depends on how the relaxation time changes with energy, and not on its length. The second set of values has scattering in proportion to the density of states, which in doped crystals missed measurements by more, nearly always falling short, and sometimes had the wrong sign. Among undoped semimetals it had the measured sign in CoSi, NbP, NbAs, TaAs and ScAs, but on r²SCAN's bands not in Fe₂VAl.", "Doping only moves the Fermi level in the static crystal's bands, which is crude at 10²¹ per cm³. Phonon drag and polarons are left out, and whether the crystal can be so doped or so heated isn't calculated."], "caution": "Some of these results are doubtful; see the notes after them.", "structure": {"cell": {"a": 8.209, "b": 4.888, "c": 8.856}, "sites": [["Sr", "4c", 0.0109, 0.25, 0.1895], ["Mg", "4c", 0.1474, 0.25, 0.5678], ["Sn", "4c", 0.2788, 0.25, 0.8931]], "relaxed_in": "r²SCAN", "starting_structure": "a measured one from the Crystallography Open Database"}, "values": {"net_doping_per_cm3": [1e+18, 1e+19, 1e+20, 1e+21], "seebeck_coefficient_microvolt_per_K": {"300 K": [-24, 15, 66, 24], "600 K": [-43, -27, 76, 48], "900 K": [-45, -37, 36, 69]}, "seebeck_coefficient_with_scattering_by_density_of_states_microvolt_per_K": {"300 K": [38, 29, 18, -1], "600 K": [26, 27, 31, 0], "900 K": [28, 29, 35, 3]}, "seebeck_coefficient_by_axis_microvolt_per_K": {"a": {"300 K": [33, 58, 64, 21], "600 K": [45, 55, 94, 40], "900 K": [37, 43, 84, 56]}, "b": {"300 K": [-48, -14, 47, 26], "600 K": [-96, -83, 37, 53], "900 K": [-104, -97, -19, 78]}, "c": {"300 K": [-43, 24, 90, 26], "600 K": [-33, -13, 104, 49], "900 K": [-23, -14, 63, 70]}}, "conductivity_over_relaxation_time_1e18_per_ohm_m_s": {"300 K": [2.8, 2.9, 6.9, 41], "600 K": [6.0, 6.0, 7.8, 41], "900 K": [10, 10, 11, 40]}, "conductivity_over_relaxation_time_by_axis_1e18_per_ohm_m_s": {"a": {"300 K": [2.4, 2.6, 7.7, 37], "600 K": [4.8, 4.9, 7.9, 37], "900 K": [7.8, 7.9, 9.7, 35]}, "b": {"300 K": [4.5, 4.4, 7.2, 43], "600 K": [8.7, 8.4, 8.6, 42], "900 K": [14, 14, 13, 42]}, "c": {"300 K": [1.5, 1.5, 5.9, 44], "600 K": [4.6, 4.6, 6.9, 43], "900 K": [8.9, 8.9, 9.9, 42]}}, "undoped_seebeck_coefficient_microvolt_per_K": {"300 K": -28, "600 K": -45, "900 K": -46}, "undoped_seebeck_coefficient_with_scattering_by_density_of_states_microvolt_per_K": {"300 K": 39, "600 K": 26, "900 K": 28}, "undoped_seebeck_coefficient_by_axis_microvolt_per_K": {"a": {"300 K": 30, "600 K": 44, "900 K": 37}, "b": {"300 K": -51, "600 K": -98, "900 K": -104}, "c": {"300 K": -51, "600 K": -36, "900 K": -24}}, "undoped_conductivity_over_relaxation_time_1e18_per_ohm_m_s": {"300 K": 2.8, "600 K": 6.1, "900 K": 10}, "undoped_conductivity_over_relaxation_time_by_axis_1e18_per_ohm_m_s": {"a": {"300 K": 2.4, "600 K": 4.8, "900 K": 7.8}, "b": {"300 K": 4.5, "600 K": 8.8, "900 K": 14}, "c": {"300 K": 1.5, "600 K": 4.6, "900 K": 8.9}}, "undoped_carriers_of_each_sign_per_cm3": {"300 K": 1.2e+19, "600 K": 4e+19, "900 K": 8.4e+19}, "fermi_level_below_the_valence_band_top_eV": {"300 K": [0.05, 0.07, 0.17, 0.52], "600 K": [0.08, 0.08, 0.16, 0.51], "900 K": [0.1, 0.1, 0.15, 0.49]}, "conductivity_mass_in_electron_masses": {"300 K": [0.21, 0.22, 0.41, 0.68], "600 K": [0.35, 0.36, 0.43, 0.69], "900 K": [0.45, 0.45, 0.48, 0.71]}, "seebeck_mass_in_electron_masses": {"300 K": [0.28, 0.29, 0.5, 0.81], "600 K": [0.42, 0.43, 0.51, 0.8], "900 K": [0.53, 0.53, 0.56, 0.79]}, "highest_power_factor_over_relaxation_time_1e10_W_per_m_K2_s": {"300 K": 3.3, "600 K": null, "900 K": 19}, "doping_at_that_power_factor_per_cm3": {"300 K": 1e+20, "600 K": null, "900 K": 1e+21}, "seebeck_coefficient_at_that_power_factor_microvolt_per_K": {"300 K": 59, "600 K": null, "900 K": 70}, "overlap_of_these_bands_eV": 0.06}, "ground_state": {"method": "r²SCAN", "program": "dft", "energy_above_hull_meV_per_atom": 0, "magnetic_order": "none"}, "notes_on_the_results": {"notes": ["The undoped crystal's own electrons and holes change the coefficient by 10 μV/K or more up to 10¹⁹ per cm³ at 300 K, up to 10²⁰ at 600 K and up to 10²⁰ at 900 K, and the second set's often at heavier doping and lower temperature too. Those values, of which some even have their sign reversed, hang on the overlap, and on giving electrons and holes the same relaxation time. r²SCAN can close a real gap. HSE06 gives these bands no gap.", "The bands have an overlap of 0.06 eV, against a gap or overlap of under 0.05 eV without spin–orbit coupling. A narrow gap or an overlap can change much with the method, and these results with it.", "Within 0.3 eV of their top, the valence bands have maxima at a point near k = (0, 0.07, 0) (2 valleys) and at Γ (one valley, 0.09 eV lower). Here k is in the reciprocal axes of the conventional cell. Valleys with a barrier of under 15 meV between them count as one. Where two bands cross, the interpolation can make the crossing look like a valley.", "The sums count the calculated bands' states within 1.2 eV of the band edges, with BoltzTraP2's limit on the Fermi function's argument (fd._FD_XMAX) set to 60. For the second set, our script finds the mean squared velocity at each energy in bins of 0.005 meV, on up to eight randomly shifted k-meshes.", "BoltzTraP2 interpolated the bands from 1,352 k-points that symmetry leaves distinct, and misses further points near the edges by about 1 meV. The crystal's lattice planes lie up to 8.9 Å apart, so each k-point near a band edge was put on a line of 12 across the zone, at right angles to those planes. As a check, the sums were repeated with lines of half as many, and with a Fourier series that is smoother from one line to the next, and on a coarser mesh of the interpolated bands, each time with other random shifts. That changes the given tables of Seebeck coefficients and conductivities by 5% or less, with a coefficient's size taken as at least 86 μV/K and at most 500. Any that it changes by over 5%, or doesn't give, is null, as is an axis's coefficient wherever its conductivity is. So is any mass or power factor that rests on one, or itself changes by over 10%, or whose best doping isn't settled.", "If the real crystal has a gap, even HSE06 may leave it too narrow or closed, since the structure was relaxed without one, which can move the bonds that set it.", "The undoped values hang on the overlap, and the coefficient above all on the assumption that electrons and holes have the same relaxation time. At 300, 600 and 900 K the two sets disagree even in its sign, so the bands alone don't settle it.", "The highest power factor is sought among the dopings of 10¹⁷ to 10²¹ per cm³ that give the coefficient the carriers' own sign, and leave the Fermi level within 0.5 eV of the overlap. At 300 and 900 K its coefficient is under 100 μV/K in size, so the carriers' own conduction of heat would leave a poor thermoelectric.", "The remaining notes are on the crystal's structure and ground state.", "The ground state's bands, in r²SCAN, touch or overlap only slightly, and that functional can close a real gap."]}, "run_times": {"this_property": ["r²SCAN+SOC single point with band energies, 8 runs (12 atoms, 54 k-points): from 22 s (bands at 28 k-points) to 2.9 min (bands at 196 k-points) on 16 vCPUs, summing to 15 min.", "BoltzTraP2, band interpolation and Boltzmann transport, 4 runs (12 atoms, 11 bands): from 16 s to 37 s (both of those: 1,352 irreducible k-points) on 4 vCPUs (AMD EPYC), summing to 1.9 min.", "BoltzTraP2, band interpolation and search for valleys (12 atoms, 11 bands, 576 irreducible k-points): 12 s on 4 vCPUs (AMD EPYC).", "Together these used 4.2 vCPU-hours."]}}